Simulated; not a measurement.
{"formula": "Ba2AlNbO6", "space_group": "Fm-3m", "property": "dielectric response", "method": {"name": "r²SCAN perturbation theory, at 0 K", "program": "dft", "known_error": "In our tests against measurements, in r²SCAN, electronic permittivities under 5, in transition metals' compounds, were typically 10% off (4 crystals), and static ones from 20 to 40 were 16% off (20, mostly measured at room temperature)."}, "notes": ["The indices and the reflectance, at normal incidence, hold well below the gap and above the vibrations, and the polarisability is by Clausius and Mossotti's relation.", "Tensors have x along a and y in the plane of a and b, and a Born tensor is that of the atom at its site's listed position, with a row for each direction of the field.", "The listed frequencies are harmonic, at Γ and transverse, with each degenerate set given once. Stability away from Γ wasn't calculated.", "The remaining notes are on the crystal's structure and ground state.", "In a wide-gap oxide of Ti, V, Nb, Ta, Mo or W, the gap in r²SCAN is typically 0 to 15% below the measured edge of absorption, by our tests."], "caution": "Some of these results are doubtful; see the notes after them.", "structure": {"cell": {"a": 7.976}, "sites": [["Ba", "8c", 0.25, 0.25, 0.25], ["Al", "4a", 0, 0, 0], ["Nb", "4b", 0.5, 0.5, 0.5], ["O", "24e", 0.2476, 0, 0]], "relaxed_in": "r²SCAN", "starting_structure": "a calculated one from the Alexandria database"}, "values": {"static_permittivity": 28.0, "electronic_permittivity": 4.53, "ionic_permittivity": 23.5, "refractive_index": 2.13, "principal_refractive_indices": [2.129, 2.129, 2.129], "birefringence": 0.0, "reflectance_below_the_gap": 0.13, "electronic_polarisability_Å3_per_formula_unit": 16.4, "static_permittivity_tensor": [[28.0, 0, 0], [0, 28.0, 0], [0, 0, 28.0]], "electronic_permittivity_tensor": [[4.53, 0, 0], [0, 4.53, 0], [0, 0, 4.53]], "born_charges_e": [{"site": "Ba", "mean": 2.79}, {"site": "Al", "mean": 4.24}, {"site": "Nb", "mean": 6.21}, {"site": "O", "mean": -2.67, "tensor": [[-3.87, 0, 0], [0, -2.07, 0], [0, 0, -2.07]]}], "infrared_active_frequencies_cm-1": [178, 269, 371, 556], "permittivity_that_each_adds": [4.06, 19.1, 0.03, 0.29], "other_optical_frequencies_cm-1": [139, 207, 322, 441, 449, 761], "highest_polar_longitudinal_frequency_cm-1": 675}, "ground_state": {"method": "r²SCAN", "program": "dft", "energy_above_hull_meV_per_atom": 10, "magnetic_order": "none"}, "notes_on_the_results": {"notes": ["The k-mesh may be coarse for the vibrations. It wasn't refined further, since a small error in their forces would change the static permittivity by under 4%.", "Of the 23.5 that the ions add to the mean permittivity, 19.1 comes from the vibration at 269 cm⁻¹ (kinetic energy 50% O, 28% Al and 23% Nb) and 4.06 from that at 178 cm⁻¹ (44% Ba, 27% O and 24% Nb). The polar vibrations' mean frequency, weighted by what each adds and taken over inverse squares, is 245 cm⁻¹.", "The lowest optical vibration's kinetic energy is 100% Ba, and the highest one's 100% O.", "The structure's symmetry forbids piezoelectricity."]}, "run_times": {"this_property": ["r²SCAN DFPT Γ-point phonons, permittivity and Born charges with their ground state (10 atoms, 4×4×4 k-mesh, further k-points of its own for the field's response): 22 s on 4 vCPUs (AMD EPYC)."]}}